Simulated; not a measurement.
{"formula": "AgCu2MnS4", "space_group": "I-42m", "property": "lattice thermal conductivity", "of": {"temperature_K": 300}, "method": {"name": "the phonons' Boltzmann equation with three-phonon, four-phonon and isotope scattering but none by electrons or spins, and wave-like tunnelling between branches, on forces from r²SCAN", "program": "The DFT code, phono3py 4.13 and FourPhonon 1.3, with our own scripts for the force constants", "known_error": "In our test on six metals, against the lattice's part in published calculations that have the electrons' scattering, three came within 15% and three were about 2 to 4 times too high, and four carbides and nitrides that we checked for their high values were 4 to 9 times too high."}, "notes": ["Ag and Cu are ordered here on sites with like surroundings, over which a real sample may mix them at random. The conductivity is the ordered model's. Scattering by disorder is left out, so the disordered alloy's may be several times lower, above all where it mixes unlike masses.", "The conductivity is a mean over directions, for the perfect lattice as it is at 0 K, whether or not that survives to this temperature.", "The force constants were fitted to the forces in 134 randomly displaced supercells, without the long-range forces of Born charges, which need a gap.", "The forces are those of the ferrimagnetic state that was calculated, at 0 K. Heat that the spins carry is left out, and so is their scattering of phonons. That scattering would lower the lattice's part, above all where the spins are disordered.", "In r²SCAN the crystal has no gap, or one of under 0.1 eV. Heat that electrons carry, which is most of a good metal's, is left out, and so is their scattering of phonons. In our test, InAs, InSb and black phosphorus, whose calculated gaps are under 0.1 eV, came within 13% of their measured conductivities. Cu, TiC and θ-TaN came within 15% of the lattice's part in published calculations that have that scattering, but W was 4 times as high. Al was about 2 to 3.5 times as high as published even without it. TiN, HfN, TaC and NbC, which were checked for their high values, were 4 to 9 times as high as published lattice parts.", "The strongest bonds set the cubic forces' share, which says little of a loosely held atom.", "The carriers' medians are weighted by the heat that each mode carries, and that of the free path needn't be the product of the other two. These medians follow whichever modes still carry the heat, so more scattering can raise them.", "Branches are counted from the lowest at each wavevector.", "The phonons' mesh has 1,210 wavevectors, and a listed mode's share of the heat is that of all its equivalent wavevectors together. The modes nearest Γ also stand for the longer waves that the mesh misses, so their shares, and those of the lowest frequencies, depend on the mesh. The four-phonon rates are sampled at random, so the lifetime and share of a mode that is scattered mostly that way can be far off.", "Tunnelling between branches is in the conductivity, and is left out of the shares of the heat and of the medians.", "The heat capacity and the diffusivity too are the vibrations' alone.", "The supercells' electrons are smeared by 0.2 eV, which weakens any anomaly that comes from the Fermi surface.", "Wavevectors q are in the reciprocal axes of the conventional cell.", "The remaining notes are on the crystal's structure and ground state.", "Without a U, r²SCAN can turn an insulating sulfide or selenide with moments into a metal, as r²SCAN did GaV₄S₈ in our tests, though most such metals had no gap in HSE06 either.", "r²SCAN can give a metal moments that are too large, or that the real one lacks, and can choose the wrong order."], "caution": "Some of these results are doubtful; see the notes after them.", "values": {"conductivity_W_per_m_K": 1.5, "conductivity_by_axis_W_per_m_K": {"a": 1.7, "b": 1.7, "c": 1.1}, "isotopically_pure_conductivity_W_per_m_K": 1.5, "conductivity_in_100_nm_grains_W_per_m_K": 1.1, "conductivity_by_axis_within_one_100_nm_grain_W_per_m_K": {"a": 1.2, "b": 1.2, "c": 0.83}, "frequency_below_which_heat_is_carried_in_100_nm_grains_cm-1": {"50%": 37, "90%": 122}, "percent_of_heat_by_the_lowest_three_branches_in_100_nm_grains": 59, "lattice_thermal_diffusivity_mm2_per_s": 0.75, "isochoric_heat_capacity_MJ_per_m3_K": 2.01, "heat_carriers": {"median_free_path_nm": 26, "median_speed_km_per_s": 1.8, "median_lifetime_ps": 13, "percent_of_heat_capacity_that_carries_half_the_heat": 0.52}, "frequency_below_which_heat_is_carried_cm-1": {"50%": 29, "90%": 112}, "percent_of_heat_by_frequency_cm-1": {"0 to 20": 25, "20 to 40": 41, "40 to 60": 8, "60 to 80": 9, "80 to 100": 4, "100 to 120": 5, "120 to 140": 4, "over 140": 4}, "percent_of_heat_by_branch": {"1": 27, "2": 24, "3": 20, "4": 5, "5": 2, "6": 3, "7 to 24": 19}, "modes_that_carry_the_most_heat": [{"branch": 3, "at": "q = (1/11, 0, 0)", "equivalent_wavevectors": 4, "frequency_cm-1": 25, "speed_km_per_s": 4.3, "lifetime_ps": 39, "percent_of_heat": 7.9}, {"branch": 2, "at": "q = (1/11, 0, 0)", "equivalent_wavevectors": 4, "frequency_cm-1": 13, "speed_km_per_s": 2.2, "lifetime_ps": 130, "percent_of_heat": 7.1}, {"branch": 3, "at": "q = (0, 0, 1/5)", "equivalent_wavevectors": 2, "frequency_cm-1": 27, "speed_km_per_s": 4.0, "lifetime_ps": 31, "percent_of_heat": 3.4}, {"branch": 3, "at": "q = (1/11, 0, 1/5)", "equivalent_wavevectors": 8, "frequency_cm-1": 36, "speed_km_per_s": 3.7, "lifetime_ps": 11, "percent_of_heat": 3.3}, {"branch": 1, "at": "q = (1/11, 0, 1/5)", "equivalent_wavevectors": 8, "frequency_cm-1": 12, "speed_km_per_s": 1.4, "lifetime_ps": 80, "percent_of_heat": 3.3}, {"branch": 1, "at": "q = (1/11, 0, 0)", "equivalent_wavevectors": 4, "frequency_cm-1": 11, "speed_km_per_s": 1.9, "lifetime_ps": 76, "percent_of_heat": 3.2}, {"branch": 3, "at": "q = (1/11, 1/11, 0)", "equivalent_wavevectors": 4, "frequency_cm-1": 36, "speed_km_per_s": 3.9, "lifetime_ps": 16, "percent_of_heat": 2.4}, {"branch": 2, "at": "q = (1/11, 0, 1/5)", "equivalent_wavevectors": 8, "frequency_cm-1": 18, "speed_km_per_s": 2.0, "lifetime_ps": 28, "percent_of_heat": 2.4}], "heat_capacity_weighted_anharmonic_linewidth_percent_of_frequency": 3.7, "cubic_forces_at_classical_thermal_displacements_percent_of_harmonic": 28, "four_phonon_percent_of_heat_carrying_phonons_scattering": 21, "tunnelling_percent_of_conductivity": 8}, "structure": {"cell": {"a": 5.406, "c": 10.382}, "sites": [["Ag", "2a", 0, 0, 0], ["Cu", "4d", 0, 0.5, 0.25], ["Mn", "2b", 0, 0, 0.5], ["S", "8i", 0.2276, 0.2276, 0.3658]], "relaxed_in": "r²SCAN", "starting_structure": "a calculated one from the Alexandria database"}, "ground_state": {"method": "r²SCAN", "program": "dft", "energy_above_hull_meV_per_atom": 66, "magnetic_order": "ferrimagnetic"}, "notes_on_the_results": {"notes": ["The conductivity would be 27% higher without four-phonon scattering, and unchanged in the relaxation-time approximation.", "Our own correction for the longest sound waves, which phono3py's mesh samples poorly, gives 14% of the conductivity.", "The grains' walls are taken to scatter every phonon. The conductivity in grains includes 0.12 W/(m K) of tunnelling, which was calculated again with the walls' scattering added to the modes' widths. The values by axis within one grain include tunnelling.", "Tunnelling isn't calculated again for the mean values without four-phonon scattering and with one isotope of each element, but is held at 0.12 W/(m K).", "By the fitted force constants, the lowest optical mode at Γ is 53 cm⁻¹, moving the atoms mostly perpendicular to c, with 53% of its kinetic energy on Ag, 29% on Cu and 18% on S; and the lowest mode of the waves that double the cell, at the zone-boundary point q = (0, 0, 1), is 39 cm⁻¹, moving the atoms mostly perpendicular to c, with 60% of its kinetic energy on Ag, 20% on S and 18% on Cu. Under 40 cm⁻¹ the fit can be off by tens of cm⁻¹, and can hide a weak instability. A mode can be low because its atoms are heavy, so these shares needn't show which atom is held most loosely.", "A separate calculation of its harmonic spectrum, by frozen waves, found no imaginary mode at its own wavevectors."]}, "run_times": {"this_property": ["Drawing of randomly displaced supercells: 1 s on 4 vCPUs (AMD EPYC).", "r²SCAN single point, 144 runs (spin-polarised): from 19 s (24 atoms, 32 k-points) to 1.8 min (40 atoms, 72 k-points) on 16 vCPUs (AMD EPYC), summing to 96 min.", "phono3py and FourPhonon, phonon Boltzmann transport with three-phonon scattering and randomly sampled four-phonon processes, after a fit of force constants to given forces (8 atoms, 1,210 three-phonon q-points): 2.9 min on 16 vCPUs (AMD EPYC).", "Together these used 26 vCPU-hours."]}}